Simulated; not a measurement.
{"formula": "Ti2CuSb3", "space_group": "P-4m2", "property": "magnetic moments under pressure", "method": {"name": "r²SCAN, from cells of slightly less and more volume with the shape and atoms relaxed, at 0 K", "program": "dft", "known_error": "In our tests of r²SCAN on three strongly magnetic metals, the net moment's fall with pressure was within 12% of the measured one in two of them, but three times too small in YFe₂, and in 29 crystals whose d ln m/d ln V was 1 or more, another meta-GGA found no magnetic order in half, and typically differed by a factor of two in the rest."}, "notes": ["The values leave out spin–orbit coupling."], "caution": "The crystal's structure or ground state is in some doubt; see the notes after the results.", "values": {"log_moment_slope_with_log_volume": 1.22, "hydrostatic_bulk_modulus_GPa": 100}, "structure": {"cell": {"a": 3.782, "c": 8.285}, "sites": [["Ti", "2g", 0, 0.5, 0.2631], ["Cu", "1a", 0, 0, 0], ["Sb", "1b", 0.5, 0.5, 0], ["Sb", "2g", 0, 0.5, 0.6249]], "relaxed_in": "r²SCAN", "starting_structure": "a calculated one from the Materials Project"}, "ground_state": {"method": "r²SCAN", "program": "dft", "energy_above_hull_meV_per_atom": 71, "magnetic_order": "ferromagnetic", "kind_of_order_is_decided_in_this_method": false}, "notes_on_the_results": {"notes": ["With 2% less and more volume (steps of 0.02 in ln V), and the shape and atoms relaxed, in the same magnetic order, the pressure changes by +2.09 and −1.91 GPa, which is a bulk modulus of 100 GPa. Each 1% of volume changes a by 0.32% and c by 0.36%.", "The integral of the spin density's size, which is 0.10 μB per atom, changes by −2.39% when squeezed and by +2.49% when stretched, so d ln m/d ln V is 1.22. The net moment changes by −0.009 and +0.008 μB per formula unit.", "The remaining notes are on the crystal's structure and ground state.", "The magnetic order is undecided, since the lowest states are too close to rank with confidence. DFT often gives a metal weak moments that the real one lacks, so this one's may not be real."]}, "run_times": {"this_property": ["r²SCAN relaxation in a fixed cell, 5 runs (6 atoms, 726 k-points, spin-polarised): from 16 s (1 step) to 30 s (4 steps) on 16 vCPUs (AMD EPYC), summing to 1.7 min."]}}